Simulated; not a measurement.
{"property": "binding energies and charge levels of a defect pair", "host": "θ-Al₂O₃", "formula": "Al2O3", "space_group": "C2/m", "defect": "Hf on a site of Al next to a vacancy of Al", "symbol": "Hf_Al–v_Al", "method": "The defects' values and the gaps are calculated by DFT, and not measured. The main ones are the hybrid HSE06's, with PBE0's and r²SCAN's beside them where those were obtained. The program is the DFT code (and for some runs version 0.2.0), a plane-wave PAW code, at 420 eV, with one mean-value k-point in each supercell. In every functional the cell is held at r²SCAN's lattice, and the host's sites and the distances between them are r²SCAN's. At each charge r²SCAN relaxed many starts in the small cell (sites, bonds made or broken, spins and random moves), and the best of those in the main cell. HSE06 then relaxed the best few at the charges that might be stable, with further starts where a carrier might settle on one atom. PBE0, whose gap is wider, relaxed HSE06's lowest states again. Charged cells have Kumagai and Oba's correction (Phys. Rev. B 89, 195205), by our own code, with the static permittivity. Band edges are the perfect crystal's in the same functional, a hybrid's from a coarse mesh plus r²SCAN's change to a fine one, and they aren't shifted to the measured gap. As a check of the size, r²SCAN's lowest structures were relaxed again in the large cell. There is no spin–orbit coupling, dispersion term or vibrational energy. Each run's spin is collinear and fixed. Open shells with no net spin were tried only on dangling bonds in a covalent crystal, or where some moments had turned over by themselves. Holes on separate anions were mostly tried only with parallel spins, so their net spin is undecided.", "known_error": "Against 60 measured levels of pairs, most of them in Si and none a deep one in an oxide, this method's HSE06 missed by 0.09 eV on average and by at most 0.42, so close levels or spins may be in the wrong order, and 14 of the 60 came out metastable or at or beyond a band's edge. Against 18 measured binding energies HSE06 missed by 0.21 eV on average and by at most 0.74, nearly always binding too strongly. Other functionals' values weren't checked against measurements. Levels in wide-gap oxides and nitrides are probably less sure, since they move with the share of exact exchange. The large cell moved about 95% of r²SCAN's levels and bindings by 0.09 eV or less, though it tends to move a layered host's further. Searching 61 defects again, with three times the random moves, found a lower state in HSE06 for 5 of them, by 0.2 to 0.5 eV, and at 7 of 183 stable charges.", "definitions": "The two parts are nearest neighbours of their kinds of site, and an interstitial lies beside its partner or on an atom beside it. A binding energy is the separate parts' energy less the pair's, so it's positive where they attract. At a fixed charge the parts share it in the cheapest way that their counted states allow, which may leave a hole (h⁺) or an electron (e⁻) to the crystal. At a given Fermi level each has its own stable charge, and electrons come and go at that level. A neutral defect is the lowest of its neutral state and its charged ones with their carriers given to the crystal, at the band's edge or self-trapped. Each charge has the lowest sites, shape and spin that were found for it, so a level may join states on unlike sites. Levels are thermodynamic. Stable charges, structures and unlabelled values are HSE06's. A level at or just beyond an edge is of a localised state, and may lie inside the real gap, above all where HSE06's is too narrow. Another functional's values are for the same charges, from its own valence band, and may lie outside its own gap. They're left out where no such state was obtained in it, or its lowest isn't counted. A state isn't counted if a carrier has over 30% of its weight spread on the far half of the atoms, so shallow, hydrogen-like levels are missing, and such a donor or acceptor shows as charged across the gap. Nor is one in which the host breaks down at an extreme charge, by joining its anions with more holes than the parts bring or by further atoms leaving their sites, though most that have a milder charge's shape do count, as do most pairs with v_O at +2. Such states weren't searched in full. A state's energy is its cell's less the perfect cell's, with its electrons exchanged at the valence band's top and no reservoir for its atoms. Its nearest atoms are in Å from its middle. An atom's moment is the spin in its share of the cell, which can be a neighbour's dangling bond's. A small v is a vacancy.", "notes_with_values_in_HSE06_unless_they_name_another_method": ["Some of these results are doubtful; see the notes after them."], "band_gap_eV": {"HSE06": 6.57, "PBE0": 7.32, "r2SCAN": 5.55}, "binding_energies": {"at_fixed_charge": [{"reaction": "Hf_Al(+1) + v_Al(0) → Hf_Al–v_Al(+1)", "binding_eV": {"HSE06": 0.38, "PBE0": 0.38, "r2SCAN": 0.53, "r2SCAN_in_the_large_cell": 0.58}}, {"reaction": "Hf_Al(+1) + v_Al(-1) → Hf_Al–v_Al(0)", "binding_eV": {"HSE06": 0.62, "PBE0": 0.63, "r2SCAN": 0.8, "r2SCAN_in_the_large_cell": 0.81}}, {"reaction": "Hf_Al(+1) + v_Al(-2) → Hf_Al–v_Al(-1)", "binding_eV": {"HSE06": 1.19, "PBE0": 1.19, "r2SCAN": 1.2, "r2SCAN_in_the_large_cell": 1.15}}, {"reaction": "Hf_Al(+1) + v_Al(-3) → Hf_Al–v_Al(-2)", "binding_eV": {"HSE06": 1.65, "PBE0": 1.65, "r2SCAN": 1.66, "r2SCAN_in_the_large_cell": 1.68}}], "by_fermi_level_in_HSE06": [{"fermi_level": "the valence band's top", "reaction": "Hf_Al(+1) + v_Al(+2) + 2 e⁻ → Hf_Al–v_Al(+1)", "doubt": "Undecided, since in HSE06 it would move by -0.4 eV with the rearranged states that aren't counted.", "binding_eV": {"HSE06": -0.56}}, {"fermi_level": "mid-gap", "reaction": "Hf_Al(+1) + v_Al(-3) → Hf_Al–v_Al(-2)", "binding_eV": {"HSE06": 1.65}}, {"fermi_level": "the conduction band's bottom", "reaction": "Hf_Al(-1) + v_Al(-3) → Hf_Al–v_Al(-2) + 2 e⁻", "binding_eV": {"HSE06": -0.01}}], "between_neutral_defects_in_HSE06": {"binding_eV": {"HSE06": 5.11}, "with_their_carriers_in_the_crystal": []}}, "stable_charges_in_HSE06": [1, 0, -1, -2], "charge_transition_levels": [{"transition": "(+1/0)", "above_valence_band_eV": {"HSE06": 0.92, "PBE0": 1.3, "r2SCAN": 0.19, "r2SCAN_in_the_large_cell": 0.22}, "below_conduction_band_in_HSE06_eV": 5.65}, {"transition": "(0/-1)", "above_valence_band_eV": {"HSE06": 1.32, "PBE0": 1.73, "r2SCAN": 0.76, "r2SCAN_in_the_large_cell": 0.78}, "below_conduction_band_in_HSE06_eV": 5.25}, {"transition": "(-1/-2)", "above_valence_band_eV": {"HSE06": 1.94, "PBE0": 2.34, "r2SCAN": 1.11, "r2SCAN_in_the_large_cell": 1.17}, "below_conduction_band_in_HSE06_eV": 4.63}], "levels_at_or_just_beyond_an_edge_in_HSE06": [{"transition": "(-2/-3)", "above_valence_band_eV": {"HSE06": 6.73, "PBE0": 7.13, "r2SCAN": 5.82, "r2SCAN_in_the_large_cell": 5.8}, "below_conduction_band_in_HSE06_eV": -0.16, "below_conduction_band_in_PBE0_eV": 0.19}], "parts_alone": {"Hf_Al": {"stable_charges_in_HSE06": [1, 0, -1], "charge_transition_levels": [{"transition": "(+1/0)", "above_valence_band_eV": {"HSE06": 5.65, "PBE0": 6.05, "r2SCAN": 4.76, "r2SCAN_in_the_large_cell": 4.77}, "below_conduction_band_in_HSE06_eV": 0.91}, {"transition": "(0/-1)", "above_valence_band_eV": {"HSE06": 5.82, "PBE0": 6.21, "r2SCAN": 5.04, "r2SCAN_in_the_large_cell": 5.04}, "below_conduction_band_in_HSE06_eV": 0.75}]}, "v_Al": {"stable_charges_in_HSE06": [2, 1, 0, -1, -2, -3], "charge_transition_levels": [{"transition": "(+2/+1)", "above_valence_band_eV": {"HSE06": 0.08, "PBE0": 0.46}, "below_conduction_band_in_HSE06_eV": 6.49}, {"transition": "(+1/0)", "above_valence_band_eV": {"HSE06": 0.86, "PBE0": 1.25}, "below_conduction_band_in_HSE06_eV": 5.71}, {"transition": "(0/-1)", "above_valence_band_eV": {"HSE06": 1.17, "PBE0": 1.55, "r2SCAN": 0.45, "r2SCAN_in_the_large_cell": 0.44}, "below_conduction_band_in_HSE06_eV": 5.4}, {"transition": "(-1/-2)", "above_valence_band_eV": {"HSE06": 1.88, "PBE0": 2.29, "r2SCAN": 1.16, "r2SCAN_in_the_large_cell": 1.11}, "below_conduction_band_in_HSE06_eV": 4.69}, {"transition": "(-2/-3)", "above_valence_band_eV": {"HSE06": 2.4, "PBE0": 2.8, "r2SCAN": 1.58, "r2SCAN_in_the_large_cell": 1.7}, "below_conduction_band_in_HSE06_eV": 4.16}]}}, "states": [{"method": "HSE06", "charge": 2, "stable_for_fermi_levels_eV": null, "net_spin_μB": 2, "structure": "One Al lies between the sites, with 6 O at 1.80 to 2.03 Å. One Al lies between the sites, with 6 O at 1.80 to 2.03 Å. One Hf lies between the sites, with 6 O at 1.93 to 2.31 Å. A 4-fold site of Al is empty, 4.47 Å from the Al, 1.62 Å from the Al and 4.39 Å from the Hf. A 4-fold site of Al is empty, 1.93 Å from the Al, 1.87 Å from the Al and 1.96 Å from the Hf. A 4-fold site of Al is empty, 3.51 Å from the Al, 3.50 Å from the Al and 1.29 Å from the Hf. A 4-fold site of Al is empty, 1.57 Å from the Al, 4.39 Å from the Al and 4.32 Å from the Hf. Its largest moments, in μB, are 0.91 on O, -0.83 on O, 0.82 on O, 0.62 on O and 0.34 on O. With opposed moments it may be a broken-symmetry stand-in, in which case the true spin state and the gaps to other spins may differ.", "energy_eV": {"HSE06": -14637.531}, "of_which_Kumagai_Oba_correction_eV": 0.813}, {"method": "HSE06", "charge": 1, "stable_for_fermi_levels_eV": [0.0, 0.92], "net_spin_μB": 3, "structure": "One Hf lies between the sites, with 6 O at 1.98 to 2.16 Å. A 4-fold site of Al is empty, 1.61 Å from the Hf. A 4-fold site of Al is empty, 1.61 Å from the Hf. The two empty sites are 2.91 Å apart. Its largest moments, in μB, are 0.83 on O, 0.83 on O, 0.72 on O and 0.21 on O.", "energy_eV": {"HSE06": -14637.677}, "of_which_Kumagai_Oba_correction_eV": 0.264, "nearest_atoms": ["Hf -0.43 0.00 -0.17", "O 1.23 -2.91 0.46", "O -0.22 -1.34 -1.67", "O 1.22 2.91 0.46", "O -0.21 1.34 -1.67", "O -1.17 -1.36 1.34", "O -1.18 1.36 1.34", "O 1.37 0.00 0.67", "O -2.57 0.00 -0.47", "O 0.65 0.00 2.85"], "next_state_found": {"method": "HSE06", "higher_by_eV": {"HSE06": 0.0}, "net_spin_μB": 1, "structure": "One Hf lies between the sites, with 6 O at 1.98 to 2.16 Å. A 4-fold site of Al is empty, 1.61 Å from the Hf. A 4-fold site of Al is empty, 1.61 Å from the Hf. The two empty sites are 2.91 Å apart. Its largest moments, in μB, are 0.83 on O, -0.83 on O, 0.72 on O and 0.21 on O. With opposed moments it may be a broken-symmetry stand-in, in which case the true spin state and the gaps to other spins may differ."}}, {"method": "HSE06", "charge": 0, "stable_for_fermi_levels_eV": [0.92, 1.32], "net_spin_μB": 2, "structure": "One Hf lies between the sites, with 6 O at 1.83 to 2.29 Å. A 4-fold site of Al is empty, 1.56 Å from the Hf. A 4-fold site of Al is empty, 1.56 Å from the Hf. The two empty sites are 2.91 Å apart. Its largest moments, in μB, are 0.84 on O and 0.84 on O.", "energy_eV": {"HSE06": -14636.761}, "of_which_Kumagai_Oba_correction_eV": 0, "nearest_atoms": ["Hf -0.36 0.00 -0.13", "O 1.20 -2.92 0.43", "O 1.19 2.92 0.43", "O 1.38 0.00 0.45", "O -0.27 -1.34 -1.71", "O -0.27 1.34 -1.71", "O -1.20 -1.37 1.35", "O -1.20 1.37 1.35", "O -2.62 0.00 -0.47"], "next_state_found": {"method": "HSE06", "higher_by_eV": {"HSE06": 0.0}, "net_spin_μB": 0, "structure": "One Al lies between the sites, with 6 O at 1.84 to 1.97 Å. One Al lies between the sites, with 6 O at 1.81 to 2.05 Å. One Hf lies on a 6-fold site of Al, with 6 O at 1.99 to 2.17 Å. A 4-fold site of Al is empty, 1.60 Å from the Al, 4.47 Å from the Al and 5.08 Å from the Hf. A 4-fold site of Al is empty, 1.88 Å from the Al, 1.89 Å from the Al and 3.01 Å from the Hf. A 4-fold site of Al is empty, 4.41 Å from the Al, 1.61 Å from the Al and 6.29 Å from the Hf. Its largest moments, in μB, are 0.90 on O and -0.83 on O. With opposed moments it may be a broken-symmetry stand-in, in which case the true spin state and the gaps to other spins may differ."}}, {"method": "HSE06", "charge": -1, "stable_for_fermi_levels_eV": [1.32, 1.94], "net_spin_μB": 1, "structure": "One Al lies between the sites, with 6 O at 1.84 to 1.97 Å. One Al lies between the sites, with 6 O at 1.80 to 2.08 Å. One Hf lies on a 6-fold site of Al, with 6 O at 1.99 to 2.17 Å. A 4-fold site of Al is empty, 1.61 Å from the Al, 4.49 Å from the Al and 5.08 Å from the Hf. A 4-fold site of Al is empty, 1.88 Å from the Al, 1.91 Å from the Al and 3.01 Å from the Hf. A 4-fold site of Al is empty, 4.40 Å from the Al, 1.59 Å from the Al and 6.29 Å from the Hf. Its largest moments, in μB, are 0.90 on O.", "energy_eV": {"HSE06": -14635.441}, "of_which_Kumagai_Oba_correction_eV": 0.142, "nearest_atoms": ["Al 0.21 -0.01 1.40", "Al 0.89 0.01 -1.59", "Hf -3.51 0.00 0.19", "O 0.48 -1.31 -0.04", "O 0.48 1.31 -0.04", "O 2.54 0.00 -0.86", "O -0.17 1.40 2.52", "O -0.17 -1.43 2.51", "O 1.08 -1.42 -2.74", "O 1.09 1.44 -2.74", "O -0.90 0.01 -2.11", "O 2.08 0.00 1.57", "O -1.71 -0.01 1.11", "O 1.28 -0.01 4.71", "O 3.54 0.01 -3.94", "O -3.32 -1.62 -0.94", "O -3.32 1.62 -0.95", "O -5.57 0.00 -0.07", "O -3.81 1.53 1.68", "O -3.81 -1.53 1.70"], "next_state_found": {"method": "HSE06", "higher_by_eV": {"HSE06": 0.06}, "net_spin_μB": 1, "structure": "One Al lies between the sites, with 6 O at 1.85 to 1.95 Å. One Al lies between the sites, with 6 O at 1.81 to 2.09 Å. One Hf lies on a 6-fold site of Al, with 6 O at 1.99 to 2.17 Å. A 4-fold site of Al is empty, 1.74 Å from the Al, 4.53 Å from the Al and 3.04 Å from the Hf. A 4-fold site of Al is empty, 4.39 Å from the Al, 1.56 Å from the Al and 5.24 Å from the Hf. A 4-fold site of Al is empty, 1.75 Å from the Al, 1.93 Å from the Al and 5.13 Å from the Hf. Its largest moments, in μB, are 0.90 on O."}}, {"method": "HSE06", "charge": -2, "stable_for_fermi_levels_eV": [1.94, 6.57], "net_spin_μB": 0, "structure": "One Al lies between the sites, with 6 O at 1.82 to 2.14 Å. One Al lies between the sites, with 6 O at 1.81 to 2.12 Å. One Hf lies between the sites, with 6 O at 1.92 to 2.29 Å. A 4-fold site of Al is empty, 3.54 Å from the Al, 5.39 Å from the Al and 1.38 Å from the Hf. A 4-fold site of Al is empty, 1.91 Å from the Al, 4.54 Å from the Al and 1.80 Å from the Hf. A 4-fold site of Al is empty, 4.33 Å from the Al, 1.53 Å from the Al and 6.04 Å from the Hf. A 4-fold site of Al is empty, 1.59 Å from the Al, 1.97 Å from the Al and 4.34 Å from the Hf.", "energy_eV": {"HSE06": -14633.502}, "of_which_Kumagai_Oba_correction_eV": 0.446, "nearest_atoms": ["Al 0.82 0.72 -0.38", "Al -0.14 0.63 2.45", "Hf -0.58 -1.04 -2.38", "O 0.32 -0.64 0.88", "O 0.30 1.98 0.88", "O 0.97 -3.65 -1.79", "O -1.26 0.53 -0.87", "O 1.11 -0.61 -1.59", "O -0.33 2.08 3.55", "O -1.75 0.66 1.61", "O -0.33 -0.80 3.56", "O 1.63 0.64 2.93", "O -0.48 0.45 -3.86", "O 1.02 2.10 -1.60", "O 2.67 0.71 -0.21", "O -1.41 -2.18 -0.81", "O -0.45 -2.22 -3.95", "O -2.77 0.65 4.75", "O -2.76 -0.82 -2.65"], "next_state_found": {"method": "HSE06", "higher_by_eV": {"HSE06": 0.06}, "net_spin_μB": 0, "structure": "One Hf lies between the sites, with 6 O at 2.01 to 2.06 Å. A 4-fold site of Al is empty, 1.75 Å from the Hf. A 4-fold site of Al is empty, 1.75 Å from the Hf. The two empty sites are 3.49 Å apart."}}, {"method": "HSE06", "charge": -3, "stable_for_fermi_levels_eV": null, "net_spin_μB": 1, "structure": "One Al lies between the sites, with 6 O at 1.83 to 1.97 Å. One Al lies between the sites, with 6 O at 1.81 to 2.06 Å. One Hf lies 0.37 Å from a 6-fold site of Al, with 6 O at 1.97 to 2.32 Å. A 4-fold site of Al is empty, 1.67 Å from the Al and 4.51 Å from the Al. A 4-fold site of Al is empty, 1.81 Å from the Al, 1.92 Å from the Al and 6.14 Å from the Hf. A 4-fold site of Al is empty, 4.40 Å from the Al, 1.58 Å from the Al and 2.91 Å from the Hf. Its largest moments, in μB, are 0.34 on Hf.", "energy_eV": {"HSE06": -14626.771}, "of_which_Kumagai_Oba_correction_eV": 1.256}, {"method": "HSE06", "charge": -4, "stable_for_fermi_levels_eV": null, "net_spin_μB": 0, "structure": "One Al lies between the sites, with 6 O at 1.84 to 1.98 Å. One Al lies between the sites, with 6 O at 1.79 to 2.07 Å. One Hf lies 0.45 Å from a 6-fold site of Al, with 6 O at 2.01 to 2.40 Å. A 4-fold site of Al is empty, 1.67 Å from the Al and 4.50 Å from the Al. A 4-fold site of Al is empty, 1.82 Å from the Al, 1.91 Å from the Al and 6.09 Å from the Hf. A 4-fold site of Al is empty, 4.40 Å from the Al, 1.59 Å from the Al and 2.88 Å from the Hf.", "energy_eV": {"HSE06": -14619.984}, "of_which_Kumagai_Oba_correction_eV": 2.366}], "search": {"charges_tried": [-6, -5, -4, -3, -2, -1, 0, 1, 2], "r2SCAN_relaxations_in_the_small_cell": 600, "r2SCAN_relaxations_in_the_main_cell": 57, "HSE06_relaxations": 36}, "host_crystal": {"lattice": "relaxed in r²SCAN", "primitive_cell_Å": ["0.0000 2.9092 0.0000", "-1.3529 0.0000 5.4543", "5.9033 -1.4546 -0.0127"], "atoms_Å": ["Al 0.6674 0.0000 1.6106", "Al 3.8830 1.4546 3.8310", "Al 3.7904 0.0000 0.9883", "Al 0.7599 1.4546 4.4533", "O 1.0732 0.0000 3.3170", "O 3.4771 1.4546 2.1246", "O 1.9574 0.0000 0.3608", "O 2.5929 1.4546 5.0808", "O 4.8216 0.0000 4.1177", "O -0.2713 1.4546 1.3239"], "static_permittivity_in_r2SCAN_xx_yy_zz": [8.1, 8.5, 8.4], "supercells": {"small": {"atoms": 100, "nearest_image_Å": 10.2}, "main": {"atoms": 190, "nearest_image_Å": 12.9, "matrix": [[4, -1, 0], [1, -1, -2], [3, 2, 1]], "k_point": [0.188, 0.353, 0.25]}, "large": {"atoms": 380, "nearest_image_Å": 16.2}}}, "notes_on_the_results": {"notes_with_values_in_HSE06_unless_they_name_another_method": ["Hf_Al–v_Al(+1) has another spin within 0.1 eV, so its spin is undecided.", "Hf_Al–v_Al(0) has another spin within 0.1 eV, so its spin is undecided.", "v_Al(+2) is metastable: in r²SCAN the same atoms are 0.39 eV lower as another defect, which isn't counted and wasn't itself searched. There: One O lies 0.40 Å from a 4-fold site of Al, with 2 O at 1.38 to 1.43 Å. A 3-fold site of O is empty, 1.81 Å from the O. Of the host's other atoms, these have drawn together: Al–O from 3.21 to 2.02 Å. Its largest moments, in μB, are 0.37 on O, 0.29 on O and 0.16 on O.", "v_Al(+2) has another spin within 0.1 eV, so its spin is undecided.", "v_Al(+2) has more bonds between the host's anions than at -3, so its further holes may be held by the rearranged host as much as by the defect.", "v_Al(+1) has more bonds between the host's anions than at -3, so its further holes may be held by the rearranged host as much as by the defect.", "v_Al(0) has another spin within 0.1 eV, so its spin is undecided.", "v_Al(-3) fits a point charge poorly, so its correction may be off by 0.2 eV, by a rough estimate.", "v_Al(+2) has a state in which atoms of the host have joined or left their sites to take the further holes, which isn't counted. It would lie under the less positive charges for a Fermi level below 0.49 eV. The state that is given lies 0.40 eV above it."]}, "run_times": ["search of many r²SCAN relaxations, four at a time, in the small cell, 14 runs (99 to 100 atoms): 676 to 2,860 s each on 16 vCPUs (AMD EPYC, Intel Xeon).", "r²SCAN relaxation, in the main cell, 58 runs: 33 to 991 s each on 8 vCPUs (AMD EPYC, Intel Xeon).", "HSE06 band edges, in the primitive cell (10 atoms): 11 s on 32 vCPUs (AMD EPYC).", "r²SCAN band edges, in the primitive cell, 2 runs (10 atoms): 6 to 38 s each on 32 vCPUs (AMD EPYC).", "HSE06 relaxation, in the main cell, 37 runs: 5 to 186 s each on one H100.", "r²SCAN relaxation, in the large cell, 7 runs: 4 to 15 s each on one H100.", "PBE0 relaxation, in the main cell, 7 runs: 5 to 73 s each on one H100.", "PBE0 band edges, in the primitive cell (10 atoms): 12 s on 32 vCPUs (AMD EPYC)."]}